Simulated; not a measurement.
{"formula": "CaHfSb2", "space_group": "R-3m", "property": "Bader charges", "method": {"name": "r²SCAN+rVV10, with Bader's analysis of the density", "program": "our DFT code", "known_error": "In our tests on over 100 crystals, our DFT code's and VASP's mean charges of an element differed by 0.01 e in the median, and by about 0.3 e at most, in perchlorates, where our DFT code's match a calculation with all the electrons."}, "notes": ["A Bader charge is not an oxidation state: in a salt it's usually smaller, and in an alloy it also counts how the atoms share the space.", "Our own script averages the atoms' charges, and gives any maximum of the density on a bond between two like atoms of a non-metal or metalloid to those atoms.", "Electrons between the atoms, as in an electride, count as an atom's unless the density has a maximum there.", "The values leave out spin–orbit coupling."], "structure": {"cell": {"a": 4.191, "c": 21.771}, "sites": [["Ca", "3a", 0, 0, 0], ["Hf", "3b", 0, 0, 0.5], ["Sb", "6c", 0, 0, 0.2418]], "relaxed_in": "r²SCAN+rVV10", "starting_structure": "a calculated one from the Alexandria database"}, "values": {"mean_charges_e": {"Ca": 1.39, "Hf": 1.65, "Sb": -1.52}, "mean_basin_volumes_Å3": {"Ca": 14.6, "Hf": 16.2, "Sb": 39.8}}, "ground_state": {"method": "r²SCAN+rVV10", "program": "our DFT code", "energy_above_hull_meV_per_atom": 0, "magnetic_order": "none"}, "run_times": {"this_property": ["Our DFT code, r²SCAN+rVV10 single point with Bader charges (4 atoms, 2,048 k-points): 35 s on 4 vCPUs (AMD EPYC)."]}}